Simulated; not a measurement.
{"formula": "CaMg3Au4", "space_group": "P4/mmm", "property": "orbital make-up of the electronic states", "method": {"name": "r²SCAN, with Löwdin's projections of the states", "program": "our DFT code", "known_error": "In our tests on 61 crystals, our DFT code and VASP agreed within 0.05 eV on a centre and 1 point on a share nine times in ten, but another choice of orbitals often changes a share by 10 to 60% of itself, and typically moves a centre by 0.1 eV, or by 0.3 for an early metal's d and 0.7 for a metal's p."}, "notes": ["Our DFT code projects the states on free atoms' orbitals, made orthogonal by Löwdin's method, and our own script averages over energy, so counts and shares are approximate.", "A shell's centre is the mean energy of the middle 80% of its filled states, over all its element's atoms, and its marks are the means around their 10% and 90% points. Its count includes its share of the bonds, so a formally empty shell has one too.", "Energies are from the Fermi level, and states are counted down to −12 eV. A shell may have gaps between its marks, so its centre is a mean and needn't be a level. Weight in a distant band can pull a mark far out, and the centre too.", "Densities of states are of both spins, and are converged to about 5%, except beside narrow peaks and in dips. Those at the Fermi level are averaged over about 0.1 eV, so beside a steep edge they take in its tail.", "The empty d shell of Ca is projected on for the shares, and not for the counts.", "The d shell of Ca is wide enough to take in part of the neighbours' states, so its weight at the Fermi level can be too high.", "These states are calculated without spin–orbit coupling, which would split Au 5d."], "caution": "Some of these results are doubtful; see the notes after them.", "values": {"filled_shells": {"Au 5d": {"electrons_per_atom": 9.8, "centre_eV": -4.89, "lower_mark_eV": -5.8, "upper_mark_eV": -3.9}}, "states_at_the_fermi_level_per_eV_per_atom": 0.31, "mean_states_per_eV_per_atom_in_ranges_from_the_fermi_level": {"−1.5 to 0 eV": 0.29, "−0.3 to 0 eV": 0.31, "0 to 0.3 eV": 0.31, "0 to 1.5 eV": 0.34}, "shares_at_the_fermi_level_percent": {"Ca 3d": 16, "Au 5d": 7, "the rest": 77}, "states_at_the_fermi_level_per_eV_per_atom_of_its_element": {"Ca 3d": 0.38, "Au 5d": 0.046}}, "structure": {"cell": {"a": 4.753, "c": 6.765}, "sites": [["Ca", "1a", 0, 0, 0], ["Mg", "1b", 0, 0, 0.5], ["Mg", "1c", 0.5, 0.5, 0], ["Mg", "1d", 0.5, 0.5, 0.5], ["Au", "4i", 0, 0.5, 0.2721]], "relaxed_in": "r²SCAN", "starting_structure": "a calculated one from the Alexandria database"}, "ground_state": {"method": "r²SCAN", "program": "our DFT code", "energy_above_hull_meV_per_atom": 38, "magnetic_order": "none"}, "notes_on_the_results": {"notes": ["Within 1.5 eV of the Fermi level the density of states, per eV and atom and averaged over about 0.1 eV, is highest (0.37) at +1.20 eV. Within 1.5 eV of the Fermi level it is lowest (0.22) at −1.30 eV.", "The rest of the states lies in shells that aren't named, such as most elements' outer s, or in no orbital, as between the atoms. At the Fermi level it is so large that the named shells are a poor description. Most metals' empty p shells aren't projected on, so their neighbours' counts and shares take in part of that weight."]}, "run_times": {"this_property": ["Our DFT code, r²SCAN single point with density of states, 2 runs (8 atoms, 384 k-points, 1,960-point k-mesh for the density of states): 14 to 19 s each on 16 vCPUs (AMD EPYC).", "Of these, the runs added for the analysis of the shells (methods run: r²SCAN) used 3.7 vCPU-minutes.", "Of these, the runs added for the analysis of the Fermi level (methods run: r²SCAN) used 5.1 vCPU-minutes.", "A calculation may also rest on runs that weren't added for it."]}}